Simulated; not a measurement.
{"formula": "Ba6BiB3S12", "space_group": "P2_1/c", "property": "relaxed structure and ground state", "method": {"name": "vdW-DF-cx", "program": "VASP 6.6.1", "in_general": "The crystal is relaxed with density functional theory in VASP, a plane-wave PAW code, using vdW-DF-cx, a nonlocal van der Waals functional, with spin. DFT starts from a learned potential's guess (PET-MAD or PET-OMat) where that lies near the starting structure, and from the starting structure too where the guess goes far. A few collinear magnetic orders are tried wherever a moment survives, and the relaxation keeps the starting symmetry unless such an order lowers it. All this is at 0 K, for perfectly ordered crystals, without zero-point energy, spin–orbit coupling or a Hubbard U. VASP gives the energies, forces and stresses, and our own optimiser moves the atoms and the cell, with the stress corrected for the finite cutoff.", "caveats": ["Spin–orbit coupling, which is left out, may narrow this gap. In our tests on 266 insulators with bismuth, pooled over methods from PBE and r²SCAN to hybrids and G₀W₀, it took 0.45 eV off the gap in the median, and up to 1.7."]}, "structure": {"cell": {"a": 12.795, "b": 20.982, "c": 8.254, "beta": 101.33}, "sites": [["Ba", "4e", 0.0122, 0.1583, 0.3693], ["Ba", "4e", 0.1087, 0.6326, 0.6608], ["Ba", "4e", 0.2643, 0.0825, 0.0668], ["Ba", "4e", 0.2709, 0.013, 0.5536], ["Ba", "4e", 0.3674, 0.6381, 0.4079], ["Ba", "4e", 0.4839, 0.667, 0.9747], ["Bi", "4e", 0.2614, 0.242, 0.7428], ["B", "4e", 0.058, 0.0064, 0.7702], ["B", "4e", 0.2349, 0.72, 0.0315], ["B", "4e", 0.4708, 0.5325, 0.7342], ["S", "4e", 0.0791, 0.0188, 0.2412], ["S", "4e", 0.095, 0.0866, 0.7116], ["S", "4e", 0.1121, 0.2052, 0.0222], ["S", "4e", 0.1293, 0.7388, 0.3945], ["S", "4e", 0.1674, 0.5476, 0.3518], ["S", "4e", 0.2294, 0.6334, 0.0359], ["S", "4e", 0.2639, 0.1536, 0.4264], ["S", "4e", 0.3348, 0.558, 0.7341], ["S", "4e", 0.3447, 0.7393, 0.6663], ["S", "4e", 0.4107, 0.2059, 0.1129], ["S", "4e", 0.4338, 0.0905, 0.8161], ["S", "4e", 0.4951, 0.5495, 0.2063]], "relaxed_in": "vdW-DF-cx", "starting_structure": "a measured one from the Crystallography Open Database", "before_relaxation": {"space_group": "P2_1/c", "cell": {"a": 12.946, "b": 21.17, "c": 8.421, "beta": 101.69}, "sites": [["Ba", "4e", 0.0121, 0.1581, 0.3697], ["Ba", "4e", 0.1096, 0.6322, 0.659], ["Ba", "4e", 0.2637, 0.0824, 0.0614], ["Ba", "4e", 0.2684, 0.012, 0.5496], ["Ba", "4e", 0.369, 0.6377, 0.4052], ["Ba", "4e", 0.4862, 0.6665, 0.9697], ["Bi", "4e", 0.26, 0.247, 0.738], ["B", "4e", 0.057, 0.0057, 0.7698], ["B", "4e", 0.2371, 0.7207, 0.0279], ["B", "4e", 0.472, 0.5306, 0.7349], ["S", "4e", 0.0785, 0.0187, 0.2383], ["S", "4e", 0.0923, 0.0848, 0.7096], ["S", "4e", 0.1096, 0.2049, 0.0266], ["S", "4e", 0.135, 0.7372, 0.3934], ["S", "4e", 0.1645, 0.5486, 0.3459], ["S", "4e", 0.2303, 0.6353, 0.0316], ["S", "4e", 0.2629, 0.1525, 0.4189], ["S", "4e", 0.3371, 0.5563, 0.7297], ["S", "4e", 0.3468, 0.74, 0.659], ["S", "4e", 0.4086, 0.206, 0.1158], ["S", "4e", 0.4334, 0.0874, 0.8146], ["S", "4e", 0.4934, 0.5497, 0.2036]]}}, "values": {"volume_Å3_per_atom": 24.69, "density_g_per_cm3": 4.43, "formation_energy_eV_per_atom": -1.519, "band_gap_eV": 2.43, "least_direct_gap_eV": 2.43, "magnetic_order": "none"}, "measured": ["The calculation began from the structure of COD 4342933 (Li et al., Inorganic Chemistry, 2015, doi:10.1021/acs.inorgchem.5b00189)."], "notes_on_the_results": {"notes": ["Relaxed Ba₆BiB₃S₁₂: space group P2_1/c, 88 atoms in the primitive cell, 24.69 Å³ per atom, 4.43 g/cm³", "Neighbours: Ba1 has 9 S at 3.05 to 3.62 Å. Ba2 has 9 S (8 at 3.15 to 3.32 and 1 at 3.75 Å) [1 more S at 4.40 Å]. Ba3 and Ba6 have 9 S at 3.10 to 3.50 Å. Ba4 has 8 S at 3.12 to 3.27 Å [1 more S at 4.08 Å]. Ba5 has 9 S (8 at 3.06 to 3.27 and 1 at 3.69 Å). Bi has 6 S (3 at 2.61 to 2.66 and 3 at 3.21 to 3.36 Å) [BiS₃ trigonal pyramid; 2 more S at 3.85 to 3.87 Å]. B1, B2 and B3 have 3 S at 1.80 to 1.84 Å. S1, S2, S11 and S12 have 1 B at 1.82 to 1.84 Å and 4 Ba at 3.10 to 3.35 Å. S3, S7 and S10 have 2 Bi (1 at 2.61 to 2.66 and 1 at 3.21 to 3.36 Å) and 4 Ba at 3.13 to 3.50 Å. S4, S5, S6 and S8 have 1 B at 1.80 to 1.82 Å and 5 Ba at 3.05 to 3.69 Å. S9 has 1 B at 1.82 Å and 5 Ba (4 at 3.06 to 3.26 and 1 at 3.75 Å). The shortest Ba–B distance is 3.44 Å and Ba–Bi 3.96 Å.", "DFT ends in this structure both from the starting structure and from a learned potential's guess.", "Formation energy: −1.519 eV per atom, from bcc Ba (space group Im-3m), rhombohedral Bi (space group R-3m), α-rhombohedral B (space group R-3m) and orthorhombic S₈ (space group Fddd).", "Magnetism: no moments survive from a start with parallel spins.", "Band gap (vdW-DF-cx): 2.43 eV, direct, at a point near k = (0.03, 0, −0.12). Spin–orbit coupling, which is left out, may narrow this gap. In our tests on 266 insulators with bismuth, pooled over methods from PBE and r²SCAN to hybrids and G₀W₀, it took 0.45 eV off the gap in the median, and up to 1.7. Here k is in the reciprocal axes of the conventional cell."]}, "run_times": {"this_calculation": ["The learned potential PET-MAD, first guess at the structure, which DFT may not use (88 atoms): 37 s on 4 vCPUs (AMD EPYC).", "VASP, vdW-DF-cx single point, 3 runs (88 atoms): from 16 min (4 k-points, spin-polarised, light settings) to 30 min (12 k-points) on 32 vCPUs (AMD EPYC), summing to 67 min.", "The learned potential PET-OMat, finite-difference Hessian to precondition DFT's relaxation, 2 runs (88 atoms): 35 to 38 s each on 4 vCPUs (AMD EPYC).", "VASP, vdW-DF-cx relaxation, 2 runs (88 atoms): 26 min (3 k-points, 4 steps) and 95 min (4 k-points, 6 steps) on 32 vCPUs (AMD EPYC).", "VASP, vdW-DF-cx single point with band energies (88 atoms, 6 k-points, bands at 104 k-points): 5.0 h on 32 vCPUs (AMD EPYC).", "Together these used 260 vCPU-hours."]}}